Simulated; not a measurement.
{"formula": "Sc3Au2Ga3", "space_group": "P-62m", "property": "plasma frequency and Fermi velocity", "method": {"name": "r²SCAN", "program": "The DFT code and BoltzTraP2 26.3.1", "known_error": "In our tests on 28 metals, its plasma frequencies missed the measured ones by 13% in the median and were mostly too high, most of all in the magnets Fe and FeSn, at 1.7 and 2.6 times the measured."}, "notes": ["BoltzTraP2 interpolated the bands from 120 irreducible k-points. The sums over the Fermi surface are at 300 K, without spin–orbit coupling. The plasma frequency is Drude's, unscreened. All electrons are taken to have one mean free path λ, which isn't calculated. Correlations that make electrons heavier are left out."], "structure": {"cell": {"a": 7.135, "c": 3.437}, "sites": [["Sc", "3f", 0.3911, 0, 0], ["Au", "2d", "1/3", "2/3", 0.5], ["Ga", "3g", 0.7682, 0, 0.5]], "relaxed_in": "r²SCAN", "starting_structure": "a calculated one from the Alexandria database"}, "values": {"plasma_frequency_eV": 4.33, "rms_fermi_velocity_1e5_m_per_s": 5.48, "resistivity_times_mean_free_path_1e-16_ohm_m2": 14.9, "lowest_plasma_frequency_eV": 3.2, "highest_plasma_frequency_eV": 5.99, "resistivity_times_mean_free_path_along_best_axis_1e-16_ohm_m2": 8.4, "resistivity_times_mean_free_path_along_worst_axis_1e-16_ohm_m2": 24.2}, "ground_state": {"method": "r²SCAN", "program": "dft", "energy_above_hull_meV_per_atom": 90, "magnetic_order": "none"}, "notes_on_the_results": {"notes": ["The plasma frequency is 3.20 eV in the ab plane and 5.99 along c, with a root mean square of 4.33. On their own k-mesh, these sums have 0.45 states per eV and atom at the Fermi level.", "The resistivity times λ is 24.2 × 10⁻¹⁶ Ω m² in the ab plane and 8.40 along c, with a harmonic mean of 14.9."]}, "run_times": {"this_property": ["r²SCAN single point with band energies, 2 runs (8 atoms, 432 k-points): 27 s (bands at 64 k-points) and 35 s (bands at 120 k-points) on 4 vCPUs (Intel Xeon).", "r²SCAN single point with band energies (8 atoms, 432 k-points, bands at 320 k-points): 18 s on 16 vCPUs (Intel Xeon).", "BoltzTraP2, band interpolation and Boltzmann transport, 2 runs (8 atoms): 4 s (7 bands, 64 irreducible k-points) and 5 s (8 bands, 120 irreducible k-points) on 4 vCPUs (AMD EPYC).", "Together these used 9.5 vCPU-minutes."]}}